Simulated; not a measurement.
{"what": "One He atom of 8 eV hits bare W(100), along the normal, as an ion from a plasma would", "aimed_at": "point 16 of an evenly scattered sequence", "series": "Other records change one of the energy, the projectile, the angle, the aim and the surface.", "method": "Born–Oppenheimer dynamics on r²SCAN forces from plane-wave PAW DFT in VASP, at a cutoff of 400 eV, with the PAW files W_sv_GW and He_GW, one k-point off Γ, Gaussian smearing of 0.2 eV and no dipole correction. Our script moved the atoms by velocity Verlet, with a varying time step. The slab was relaxed in r²SCAN, to forces of 0.04 eV/Å, and starts at rest, with no thermal or zero-point motion. The He arrives as a neutral atom with 8 eV far from the surface, and stands for an ion that has been neutralised on its way in. The atoms at the slab's back are on weak springs, with friction and a mass of at least 16 daltons, so that they take up the shock as a deep solid would. Atoms over 3.6 Å to the side of the first contact have a weaker friction, which takes up what would have spread sideways, unless the projectile has touched them or they're off their sites. Spin-polarised states are tried as atoms come loose, but only for H and for those with two or more unpaired electrons when free, and not always for fast ones, which can be taken out from 1 Å beyond a bond's length. If a trial's state is lower, and the atom or group that gains the moment is loose, that gets the difference back as motion, having been pulled back by too high a state. Otherwise the difference is lost. Whatever comes clear of the slab is taken out of the cell, and its energy is corrected for the rest of its way by calculating it and the slab apart. The run ends 60 fs after the last atom had 1 eV or was on its way out, or at a limit of time or steps. It goes on for up to 510 fs after the hardest collision while a halogen, or a projectile heavier than He, is driven in and most of the energy is potential, since it may then rebound. If a bond has changed, an atom other than H is over 2 Å from its place, or the slab has gained or lost an atom, it's then relaxed with its back held, which is a sudden quench.", "surface": "The slab was cut from the bulk crystal, with 7 atomic layers. The lowest 2 are held at the bulk's places. The cell is narrower than the usual one, in which the electrons converged too slowly. That should matter little, since He of this energy hardly moves W. For this impact it was thickened by 1.6 Å of its crystal. The cell is W₆₄, over 80 Å², and 11.1 Å thick. Here only 8 atoms count as its back, and the rest are free. In r²SCAN its top layer relaxed into the c(2×2) zigzag, with its atoms 0.28 Å to either side of their ideal places.", "known_errors": "This is one trajectory, and no yield or mean. The first collision changes smoothly with the aim and the energy, but what leaves and what damage stays can change wholly with a shift of a few tenths of an Å, as a real surface's vibrations would bring. The surface is undamaged, where one under a plasma is soon disordered. The electrons stay in their ground state, so an ion's neutralisation energy and any heating of the electrons are left out. The usual cells' sizes and frictions were tested with the learned potential NEP89 and a ZBL repulsion, on 780 impacts of Ar at 25 to 75 eV on 13 surfaces, against cells of about 800 to 1,500 atoms, which for the amorphous ones were wider but no deeper. The projectile's fate was the same in 97%, and the energy that it kept differed by a mean 0.4% of the impact's. Where either cell lost an atom off its top, both lost as many in about 70%. The counts of broken bonds differed by 28% of their mean. In r²SCAN this method passed our check against measured scattering and trapping of noble gases on Pt and W, which doesn't test damage or sputtering. For Xe of 4 to 14 eV on Pt(111), the 89 of 96 trajectories that left at the measured angles lost a mean 47% of their energy, against 53% measured at 800 K (Rettner, Barker and Bethune, Phys. Rev. Lett. 67, 2183 (1991), read off a later replot). Their mean error was 11% of the loss, and 34% of its larger changes, of which 94% had the right sign. That met the mark that we had set beforehand. Of He atoms of 8, 15 and 25 eV on W(100), in a narrower cell of 64 atoms with the c(2×2) reconstruction, 0 of 32, 4 of 32, 9 of 32 weren't reflected, which a thin slab and a short run overstate, against 1%, 6%, 20% measured (van Gorkum and Kornelsen, Radiat. Eff. 52, 25 (1980)). That met the mark that we had set beforehand.", "depths": "Depths count down from the host's top, which is the highest atom of its own elements in the slab at rest, outside any loose molecule, and are negative above that. Bonds are judged by distance.", "first_atoms_near_the_line_of_flight_in_r²SCAN": [{"atom": "W", "depth_Å": 0.0, "off_the_line_by_Å": 0.42, "bonded_to": "9 W", "its_shortest_bond_Å": 2.49, "Bader_charge_e": -0.11}, {"atom": "W", "depth_Å": 1.5, "off_the_line_by_Å": 1.76, "bonded_to": "13 W", "its_shortest_bond_Å": 2.49, "Bader_charge_e": 0.07}, {"atom": "W", "depth_Å": 1.5, "off_the_line_by_Å": 1.98, "bonded_to": "13 W", "its_shortest_bond_Å": 2.49, "Bader_charge_e": 0.07}, {"atom": "W", "depth_Å": 3.1, "off_the_line_by_Å": 0.63, "bonded_to": "14 W", "its_shortest_bond_Å": 2.72, "Bader_charge_e": 0.02}], "outcome_in_r²SCAN": "The He is reflected, and keeps 7.50 eV (93.8% of its energy). Nothing else leaves within 97 fs. No bond is left broken or new.", "the_trajectory_in_r²SCAN": {"fs": 97, "steps": 64, "the_projectile's_greatest_depth_Å": -1.14, "its_closest_approaches_Å": {"W": 1.24}, "what_came_clear": [{"what": "He", "through": "the top", "clear_after_fs": 34, "kinetic_energy_far_away_eV": 7.5, "degrees_from_the_normal": 34, "turned_by_degrees": 146, "cost_of_the_rest_of_its_way_when_taken_out_eV": 0.0}], "greatest_kinetic_energy_of_one_of_the_slab's_atoms_eV": {"W": {"in_the_trajectory": 0.49, "from_a_head-on_collision_of_two_free_atoms": 0.67}}, "where_the_energy_is_at_the_end_eV": {"the_motion_of_all_that_left": 7.5, "the_motion_of_all_that_stayed": 0.15, "potential_energy": 0.36, "taken_up_by_friction": 0.01, "lost_by_the_total's_error": -0.03}, "some_steps": {"columns": ["fs", "the projectile's depth, Å", "its kinetic energy, eV", "its nearest atom, Å", "the slab's kinetic energy, eV", "the potential energy, eV"], "rows": [[0.7, -3.47, 7.98, "W 3.50", 0.0, 0.02], [4.0, -2.82, 7.91, "W 2.85", 0.0, 0.1], [7.3, -2.17, 7.76, "W 2.21", 0.0, 0.25], [10.7, -1.52, 6.52, "W 1.58", 0.0, 1.47], [13.7, -1.15, 0.66, "W 1.24", 0.1, 7.34], [16.4, -1.29, 4.76, "W 1.46", 0.42, 2.83], [20.2, -1.82, 6.92, "W 2.15", 0.49, 0.65], [23.7, -2.35, 7.25, "W 2.72", 0.49, 0.31], [27.1, -2.89, 7.43, "W 3.06", 0.47, 0.14], [30.6, -3.43, 7.49, "W 3.50", 0.45, 0.1], [34.0, -3.97, 7.5, "W 3.99", 0.42, 0.12], [79.2, null, null, null, 0.13, 0.39]]}}, "the_hardest_collision": {"about": "The step with the greatest force on the projectile, before anything had left. Its potential energy counts from the slab at rest and the projectile far away, and is a single point in each method on r²SCAN's structures. ", "fs": 13.7, "depth_Å": -1.15, "nearest_atom": "W", "distance_Å": 1.24, "r²SCAN_force_eV_per_Å": 34.0, "the_projectile's_kinetic_energy_eV": 0.66, "potential_energy_eV": {"r²SCAN": 7.33, "r²SCAN+rVV10": 7.3, "PBEsol": 7.02, "RPBE": 7.7}, "the_methods'_spread": "0.68 eV, which is 9% of the impact's energy"}, "starting_structure": {"about": "36 atoms at and beneath the first contact, relaxed in r²SCAN. All places are in Cartesian Å, with x and y from the aim, and z from the host's top. The line of flight crosses x = y = 0 at z = 2.00.", "cell": [[0.0, 8.942, 0.0], [-8.942, -4.471, 0.0], [0.0, 0.0, 25.1]], "atoms": ["W 0.32 -0.27 0.00", "W -1.89 1.41 0.00", "W 2.59 1.41 0.00", "W -1.88 -3.06 0.00", "W 2.59 -3.06 0.00", "W -4.15 -0.27 0.00", "W 0.33 4.20 0.00", "W 4.79 -0.27 0.00", "W 0.34 1.73 -1.50", "W -1.89 -0.59 -1.50", "W 2.58 -0.59 -1.50", "W 0.34 -2.74 -1.50", "W -1.89 3.88 -1.50", "W -4.13 1.73 -1.50", "W 2.58 3.89 -1.50", "W -4.13 -2.74 -1.50", "W 0.34 -0.53 -3.10", "W -1.89 1.67 -3.10", "W 2.58 1.68 -3.10", "W -1.89 -2.80 -3.10", "W 2.58 -2.79 -3.10", "W 0.34 3.94 -3.10", "W -4.13 -0.53 -3.10", "W 4.81 -0.53 -3.10", "W 0.34 1.69 -4.66", "W -1.89 -0.54 -4.66", "W 2.58 -0.54 -4.66", "W 0.34 -2.78 -4.66", "W -1.89 3.93 -4.66", "W -4.13 1.69 -4.66", "W 2.58 3.93 -4.66", "W -4.13 -2.78 -4.66", "W 0.35 -0.54 -6.27", "W -1.89 1.69 -6.27", "W 2.58 1.69 -6.27", "W -1.89 -2.78 -6.27"]}, "run_times": ["r²SCAN relaxation in VASP, 3 runs (64 atoms): 2,251 to 3,655 s each on 32 vCPUs (AMD EPYC).", "single points of a free atom or molecule in VASP, in several spin states (r²SCAN) (1 atoms): 33 s on 16 vCPUs (AMD EPYC).", "a leg of a r²SCAN trajectory in VASP (65 atoms): 7,559 s on 32 vCPUs (AMD EPYC).", "single points in VASP (r²SCAN, r²SCAN+rVV10, PBEsol, RPBE), 2 runs (64 to 65 atoms): 1,292 to 1,513 s each on 32 vCPUs (Intel Xeon).", "single points of a free atom or molecule in VASP, in several spin states (r²SCAN, r²SCAN+rVV10, PBEsol, RPBE) (1 atoms): 79 s on 16 vCPUs (AMD EPYC).", "r²SCAN single point in VASP, with Bader's charges by critic2 (64 atoms): 726 s on 32 vCPUs (Intel Xeon)."]}